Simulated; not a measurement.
{"material": "amorphous Ca₀.₆Si₀.₄O₁.₄ on GaN", "family": "amorphous insulators on GaN and silicon carbide", "design": {"channel": "GaN", "host": "Ca", "guest": "Si", "share": 0.4, "nitrogen": 0}, "what": "one cell of amorphous Ca₀.₆Si₀.₄O₁.₄", "formula": "Ca28O66Si19", "method": "Quenched from the melt with the learned potential PET-MAD, which also gave the vibrations, and relaxed with its cell in r²SCAN (our DFT code). The gap with vibrations is from one snapshot, so its difference from the gap at rest is noisy. A gap is at Γ. It passes over one filled level for every 20 anions, and up to as many empty ones that are spread over fewer than ten atoms. The optical permittivity is from r²SCAN in VASP.", "check_against_measurements": {"summary": "Barriers for holes were compared with 18 photoemission values from three groups, mostly of simple oxides on GaN. A change of insulator within one group's values was 0.63 eV off, against 1.03 eV for predicting no change, but among the metal oxides alone it was hardly better than predicting no change. Barriers for electrons failed the same check (1.6 eV off, no better than no change), and oxynitrides, the interface's own dipole and the other properties are unchecked.", "properties": {"barrier for holes": {"bar": "missed, with an error in a change of 0.63 eV, where 0.5 was allowed and predicting no change gives 1.03", "least_change_taken_as_resolved": "0.65 eV"}}, "failed": {"barrier for electrons": "an error in a change of 1.63 eV, against a bar of 0.50 and 1.60 for predicting no change"}}, "known_limit": "Against 12 measured cases on GaN and SiC, ten of this method's conduction edges were within about 0.8 eV, as often high as low. MgO's was about 3 eV too low, and that of an oxide of Al and Ti 1.5 eV too high. So a change in the barrier for electrons between insulators was no better than predicting none.", "caveats": ["By our own rule, a cell is partly crystallised if its cations' strongest Bragg peak is over half a perfect crystal's. Glassy ones have 0.15 to 0.4 of it, and some lie between.", "The hybrid's gaps of these glasses can miss those of real films by about 2 eV either way. Silica's is 9.9 eV against a measured 8.9 (Afanas'ev and Stesmans, 2000), and MgO's barriers on GaN are 2.3 eV for holes and 0.1 for electrons, against a measured 1.2 and 2.8 (Supardan and colleagues, 2019)."], "quench_ps": 14.1, "partly_crystallised": false, "density_g_cm3": 2.686, "optical_permittivity_zz": 2.656, "gap_ev": {"r2scan": 3.579, "hse06": 4.55, "dielectric_dependent_pbe0": 6.37, "dielectric_dependent_pbe0_with_vibrations": 5.907}, "cations": {"Ca": {"anions_around": 5.786, "median_bond_angstrom": 2.359}, "Si": {"anions_around": 4.0, "median_bond_angstrom": 1.631}}, "largest_force_left_ev_angstrom": 0.054, "structure_from_learned_potential": {"lattice_angstrom": [[11.931, 0.0, 0.0], [0.0, 11.931, 0.0], [0.0, 0.0, 11.931]], "sites_fractional": [["Ca", 0.6637, 0.1792, 0.7716], ["O", 0.1045, 0.0237, 0.0345], ["O", 0.7341, 0.7889, 0.8045], ["O", 0.3412, 0.2673, 0.8553], ["O", 0.3715, 0.2144, 0.1143], ["Ca", 0.2288, 0.2624, 0.228], ["Ca", 0.7751, 0.3084, 0.0388], ["O", 0.8521, 0.5093, 0.314], ["O", 0.764, 0.198, 0.4749], ["O", 0.734, 0.7787, 0.5863], ["O", 0.4982, 0.7231, 0.1531], ["Ca", 0.1529, 0.1267, 0.4701], ["Si", 0.9035, 0.2695, 0.7991], ["O", 0.7131, 0.9695, 0.3858], ["O", 0.1416, 0.3331, 0.0318], ["O", 0.9529, 0.1737, 0.88], ["Si", 0.9408, 0.7859, 0.2813], ["Si", 0.0849, 0.7964, 0.8914], ["O", 0.2629, 0.0438, 0.5999], ["Ca", 0.8794, 0.9418, 0.4832], ["O", 0.6119, 0.316, 0.6609], ["O", 0.336, 0.7176, 0.8297], ["Ca", 0.1293, 0.9894, 0.2357], ["Ca", 0.7531, 0.1452, 0.2862], ["Si", 0.8993, 0.5848, 0.4195], ["Si", 0.266, 0.3637, 0.5159], ["O", 0.5749, 0.4486, 0.4538], ["O", 0.7071, 0.7394, 0.0162], ["O", 0.2854, 0.6665, 0.1967], ["O", 0.2667, 0.5056, 0.8765], ["O", 0.8498, 0.2089, 0.6822], ["Ca", 0.5799, 0.2598, 0.4781], ["Si", 0.6909, 0.0578, 0.0357], ["O", 0.7339, 0.3307, 0.2386], ["O", 0.2024, 0.335, 0.6346], ["O", 0.9307, 0.3354, 0.5217], ["Ca", 0.5045, 0.7288, 0.7354], ["Ca", 0.8807, 0.6687, 0.0612], ["Si", 0.5847, 0.0115, 0.4028], ["Si", 0.7532, 0.4623, 0.2293], ["O", 0.0395, 0.7131, 0.2214], ["O", 0.4475, 0.8825, 0.6449], ["O", 0.4328, 0.5218, 0.1078], ["Ca", 0.4279, 0.1315, 0.9463], ["Ca", 0.3956, 0.8097, 0.0084], ["O", 0.5422, 0.0487, 0.5314], ["O", 0.8289, 0.7846, 0.2068], ["Ca", 0.6464, 0.8381, 0.2301], ["Ca", 0.0017, 0.1711, 0.0754], ["Ca", 0.0553, 0.4527, 0.6095], ["Si", 0.7541, 0.8633, 0.6927], ["O", 0.0213, 0.5372, 0.4439], ["Ca", 0.9385, 0.9794, 0.8545], ["O", 0.8002, 0.1176, 0.0948], ["O", 0.656, 0.959, 0.6916], ["Si", 0.8803, 0.2102, 0.5431], ["Ca", 0.4944, 0.4541, 0.6277], ["Ca", 0.3396, 0.9144, 0.4656], ["O", 0.1854, 0.8246, 0.9881], ["Ca", 0.0011, 0.3452, 0.3327], ["O", 0.0678, 0.1712, 0.2551], ["O", 0.4453, 0.5902, 0.3276], ["O", 0.4911, 0.085, 0.7444], ["O", 0.6273, 0.6609, 0.442], ["O", 0.7368, 0.9572, 0.9454], ["O", 0.7664, 0.4992, 0.0984], ["O", 0.1236, 0.4493, 0.2154], ["O", 0.6076, 0.9964, 0.1233], ["O", 0.2681, 0.0417, 0.3449], ["O", 0.25, 0.7242, 0.4888], ["O", 0.9444, 0.3424, 0.1314], ["O", 0.8699, 0.9252, 0.6807], ["O", 0.9886, 0.3678, 0.7628], ["O", 0.2034, 0.6033, 0.6799], ["O", 0.5002, 0.9189, 0.3527], ["Ca", 0.3483, 0.1942, 0.6809], ["O", 0.5689, 0.1299, 0.3365], ["Si", 0.2197, 0.9617, 0.0083], ["Si", 0.5268, 0.9904, 0.6561], ["Si", 0.0541, 0.4177, 0.0988], ["O", 0.8148, 0.5719, 0.5299], ["O", 0.3919, 0.3173, 0.5322], ["Si", 0.241, 0.621, 0.8138], ["Si", 0.4122, 0.6241, 0.1968], ["O", 0.3017, 0.9488, 0.1157], ["O", 0.1948, 0.3112, 0.4141], ["O", 0.6298, 0.1554, 0.9616], ["O", 0.9829, 0.9062, 0.327], ["O", 0.5444, 0.8335, 0.9002], ["O", 0.0169, 0.5297, 0.0346], ["O", 0.1209, 0.667, 0.866], ["Ca", 0.1693, 0.6091, 0.3406], ["Ca", 0.4209, 0.0599, 0.2217], ["O", 0.9023, 0.7191, 0.4001], ["O", 0.965, 0.1099, 0.5115], ["Si", 0.5676, 0.5547, 0.3755], ["O", 0.7879, 0.3261, 0.8465], ["Ca", 0.27, 0.9183, 0.7341], ["O", 0.2995, 0.9936, 0.904], ["Ca", 0.1475, 0.6512, 0.077], ["Ca", 0.6065, 0.5912, 0.0667], ["Si", 0.2861, 0.6226, 0.5681], ["Ca", 0.168, 0.3409, 0.8369], ["O", 0.6442, 0.5857, 0.6608], ["O", 0.095, 0.8858, 0.7934], ["O", 0.2598, 0.5029, 0.4974], ["O", 0.6422, 0.5401, 0.2603], ["Ca", 0.3439, 0.3764, 0.013], ["Si", 0.7011, 0.6492, 0.5567], ["O", 0.4113, 0.6205, 0.6142], ["Si", 0.6773, 0.8319, 0.924], ["Ca", 0.7628, 0.4155, 0.6635], ["O", 0.9659, 0.8011, 0.9513]]}, "structure_after_r2scan": {"lattice_angstrom": [[12.131, -0.197, -0.127], [-0.197, 11.693, -0.05], [-0.127, -0.05, 11.825]], "sites_fractional": [["Ca", 0.6675, 0.1798, 0.7724], ["O", 0.137, 0.0467, 0.0343], ["O", 0.761, 0.7902, 0.8191], ["O", 0.3488, 0.2799, 0.8565], ["O", 0.3789, 0.2225, 0.1173], ["Ca", 0.2357, 0.2344, 0.2345], ["Ca", 0.7803, 0.3157, 0.0422], ["O", 0.8492, 0.5275, 0.3076], ["O", 0.7568, 0.2005, 0.4739], ["O", 0.7595, 0.7741, 0.5918], ["O", 0.5058, 0.7344, 0.155], ["Ca", 0.126, 0.0939, 0.445], ["Si", 0.9066, 0.2733, 0.8], ["O", 0.7085, 0.9651, 0.3849], ["O", 0.1388, 0.3355, 0.0329], ["O", 0.9567, 0.1728, 0.8758], ["Si", 0.9595, 0.7986, 0.305], ["Si", 0.0812, 0.8042, 0.8898], ["O", 0.2436, 0.0259, 0.5731], ["Ca", 0.8663, 0.9407, 0.4921], ["O", 0.6199, 0.3179, 0.6644], ["O", 0.3304, 0.7205, 0.8255], ["Ca", 0.1206, 0.975, 0.2138], ["Ca", 0.7434, 0.1468, 0.2841], ["Si", 0.9033, 0.5857, 0.423], ["Si", 0.2611, 0.3425, 0.5238], ["O", 0.5612, 0.4475, 0.4552], ["O", 0.7255, 0.7515, 0.0401], ["O", 0.293, 0.6815, 0.1898], ["O", 0.2547, 0.509, 0.8851], ["O", 0.8464, 0.2176, 0.6814], ["Ca", 0.575, 0.2564, 0.4839], ["Si", 0.6934, 0.0637, 0.0371], ["O", 0.7335, 0.3349, 0.2385], ["O", 0.1965, 0.3202, 0.6418], ["O", 0.9285, 0.3392, 0.5175], ["Ca", 0.4934, 0.73, 0.7279], ["Ca", 0.8882, 0.6723, 0.0871], ["Si", 0.5829, 0.0045, 0.4049], ["Si", 0.7468, 0.4701, 0.2303], ["O", 0.056, 0.7345, 0.2361], ["O", 0.4165, 0.8827, 0.6364], ["O", 0.4339, 0.5339, 0.103], ["Ca", 0.4343, 0.1441, 0.9469], ["Ca", 0.4006, 0.8001, 0.9998], ["O", 0.5562, 0.0365, 0.539], ["O", 0.8506, 0.8058, 0.2268], ["Ca", 0.662, 0.8384, 0.2305], ["Ca", 0.0057, 0.1742, 0.0714], ["Ca", 0.0605, 0.4481, 0.6083], ["Si", 0.7434, 0.8586, 0.7007], ["O", 0.0224, 0.5353, 0.4412], ["Ca", 0.9212, 0.9801, 0.8544], ["O", 0.8077, 0.1216, 0.0908], ["O", 0.6152, 0.8941, 0.6994], ["Si", 0.8729, 0.2142, 0.5419], ["Ca", 0.4931, 0.4422, 0.6375], ["Ca", 0.33, 0.9053, 0.4463], ["O", 0.1968, 0.8482, 0.9641], ["Ca", 0.0091, 0.3337, 0.3345], ["O", 0.0632, 0.1564, 0.2534], ["O", 0.4443, 0.5963, 0.3271], ["O", 0.4972, 0.0786, 0.7446], ["O", 0.6294, 0.6635, 0.4463], ["O", 0.7244, 0.9608, 0.9426], ["O", 0.76, 0.5076, 0.0985], ["O", 0.1337, 0.4423, 0.2263], ["O", 0.6202, 0.0049, 0.1341], ["O", 0.2679, 0.033, 0.3082], ["O", 0.2515, 0.7128, 0.4902], ["O", 0.9501, 0.3443, 0.1367], ["O", 0.8259, 0.9648, 0.6881], ["O", 0.9919, 0.3748, 0.766], ["O", 0.1986, 0.5981, 0.6797], ["O", 0.4956, 0.9119, 0.3524], ["Ca", 0.3258, 0.1677, 0.6946], ["O", 0.5652, 0.1262, 0.342], ["Si", 0.2361, 0.9892, 0.9696], ["Si", 0.5144, 0.9767, 0.6561], ["Si", 0.0616, 0.4206, 0.1075], ["O", 0.8147, 0.567, 0.5281], ["O", 0.3855, 0.3009, 0.5452], ["Si", 0.2336, 0.6217, 0.8156], ["Si", 0.4168, 0.6354, 0.1956], ["O", 0.3536, 0.9792, 0.0396], ["O", 0.1914, 0.2851, 0.4195], ["O", 0.632, 0.1625, 0.9655], ["O", 0.007, 0.9179, 0.3604], ["O", 0.5602, 0.7837, 0.9075], ["O", 0.0257, 0.54, 0.0538], ["O", 0.1177, 0.674, 0.8634], ["Ca", 0.1752, 0.6023, 0.3386], ["Ca", 0.4319, 0.0569, 0.2088], ["O", 0.9168, 0.7242, 0.4167], ["O", 0.9526, 0.1117, 0.5118], ["Si", 0.563, 0.5561, 0.3774], ["O", 0.7961, 0.3281, 0.8519], ["Ca", 0.2363, 0.8995, 0.7041], ["O", 0.2665, 0.0344, 0.8453], ["Ca", 0.1469, 0.6762, 0.0765], ["Ca", 0.6041, 0.6024, 0.0565], ["Si", 0.2834, 0.6084, 0.5699], ["Ca", 0.1691, 0.3345, 0.839], ["O", 0.6476, 0.5874, 0.6635], ["O", 0.0633, 0.8829, 0.7827], ["O", 0.2524, 0.4857, 0.5002], ["O", 0.6366, 0.5418, 0.2627], ["Ca", 0.3373, 0.3841, 0.0214], ["Si", 0.7072, 0.6466, 0.5586], ["O", 0.4061, 0.6046, 0.6187], ["Si", 0.6881, 0.8223, 0.9321], ["Ca", 0.7691, 0.4206, 0.669], ["O", 0.9834, 0.8043, 0.9775]]}, "run_times": ["r²SCAN and HSE06 on the channel's crystal in our DFT code (4 atoms): 11 s on 16 vCPUs (Intel Xeon).", "melt, quench and vibrations of the glass with PET-MAD, 6 runs (113 atoms): 1,828 to 2,548 s each on 4 vCPUs (AMD EPYC).", "r²SCAN relaxation of the glass in our DFT code, 6 runs (113 atoms): 233 to 663 s each on 16 vCPUs (AMD EPYC, Intel Xeon).", "levels of the glass in our DFT code, once with HSE06 and twice with dielectric-dependent PBE0, 6 runs (113 atoms): 206 to 513 s each on 16 vCPUs (AMD EPYC, Intel Xeon).", "melt and quench of the insulator on the channel with PET-MAD, 10 runs (297 atoms): 826 to 1,990 s each on 16 vCPUs (AMD EPYC, Intel Xeon).", "r²SCAN relaxation of the stack in our DFT code, 10 runs (387 atoms): 422 to 897 s each on 16 vCPUs (Intel Xeon)."]}